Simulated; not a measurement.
{"formula": "Pd3TiSe4", "space_group": "P-43m", "property": "optical response and colour of a metal", "method": {"name": "r²SCAN+rVV10", "program": "dft", "known_error": "In our tests on 21 metals, its reflectance near 633 nm missed the measured one by 4 percentage points in the median, but by 19 to 28 in copper, TiN and AuAl₂, and in an earlier test by 38 in VN."}, "notes": ["The spectrum is that of independent particles, without local fields or spin–orbit coupling. The free electrons' damping isn't calculated, but taken as 0.1 eV. The transitions between bands are smeared by 0.1 eV, and their lifetimes, which would smooth peaks and dips, are left out.", "A reflectance is a flat surface's at normal incidence, and the colour is that of its mirror reflection in daylight. They and ε are means over polarisations. The film is free-standing and has that mean ε, and the sunlight is AM1.5G. The sphere is far smaller than the wavelength, and a value for a range is a mean over photon energy. The dip is the lowest clear local minimum from 390 to 750 nm, and its place is only rough.", "The lowest plasmon is taken as the first energy at which ε₁ rises through zero with an ε₂ under 2, or under 5 if that zero is sharp. The strongest peak of energy loss can lie far higher."], "values": {"unscreened_plasma_energy_of_free_electrons_eV": 2.7, "lowest_plasmon_eV": 2.11, "interband_onset_eV": null, "width_of_clear_window_above_plasmon_eV": 0.0, "reflectance_percent": {"450 nm": 27, "550 nm": 15, "633 nm": 58, "650 nm": 59}, "permittivity_at_633_nm": {"ε1": -3.8, "ε2": 3.5}, "dip_in_reflectance": {"wavelength_nm": 570, "reflectance_percent": 14}, "interband_ε2": {"0.5 eV": 69, "0.75 eV": 22, "1 eV": 14, "1.25 eV": 18, "1.5 eV": 13, "2 eV": 2.7, "3 eV": 7.3, "5 eV": 4.1}, "plasmonic_quality_−ε1/ε2_at_633_nm": 1.1, "colour_CIELAB": {"L*": 55, "a*": 36, "b*": -4, "C*": 36}, "sunlight_absorbed_by_an_opaque_piece_percent": 53, "daylight_through_a_10_nm_film_percent": 72, "absorption_of_a_small_sphere_in_water_um2_per_um3": {"400 to 700 nm": 23, "700 to 1350 nm": 10}, "mean_interband_ε2_from_800_to_2500_nm": 23}, "structure": {"cell": {"a": 5.749}, "sites": [["Pd", "3c", 0, 0.5, 0.5], ["Ti", "1b", 0.5, 0.5, 0.5], ["Se", "4e", 0.253, 0.253, 0.253]], "relaxed_in": "r²SCAN+rVV10", "starting_structure": "a calculated one from the Alexandria database"}, "ground_state": {"method": "r²SCAN+rVV10", "program": "dft", "energy_above_hull_meV_per_atom": 161, "magnetic_order": "none"}, "notes_on_the_results": {"notes": ["The mean ε₁ first rises through zero at 0.35 eV, but with an ε₂ of 73 that is too damped to count as a plasmon. The lowest zero that is sharp, or has little loss, is the plasmon at 2.11 eV.", "Up to 8 eV, the mean ε₂ of the transitions between bands has local peaks of 73 at 0.4 eV, 9.4 at 3.4 eV, 4.6 at 4.8 eV and 6.0 at 7.6 eV. It is already over 1 at 0.3 eV, the lowest energy that is looked at, so no onset is given. It is over 1 at the plasmon, so no clear window, in which it would stay under 1, opens there.", "Between 0.5 and 5 eV, a small sphere of it in water absorbs with its most prominent peak at 2.00 eV, where its cross-section for each volume is 71 μm² per μm³ and ε is −2.8 + 2.8i. The sphere's plasmon needs ε₁ near −3.5 and a small ε₂."]}, "run_times": {"this_property": ["r²SCAN+rVV10 single point with independent-particle optics (8 atoms, 500 k-points, 140 bands, k·p interpolation between the k-points): 38 s on 4 vCPUs (AMD EPYC)."]}}